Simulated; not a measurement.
{"formula": "Au6Sn12Ge", "space_group": "R-3", "property": "Mössbauer parameters", "of": {"nucleus": "197Au"}, "method": {"name": "r²SCAN", "program": "dft", "known_error": "Those of linear gold(I) were 11 to 38% too small, and those of square-planar gold(III) up to 1.9 mm/s off, most of all where the measured one is near zero."}, "notes": ["Spin–orbit coupling is left out, which can move the gradients at and beside Au and Sn. In our tests it moved some heavy elements' by next to nothing, and Bi's in Bi₂Se₃ by over half.", "The line was fitted to shifts from −1.47 to +2.45 mm/s, so one outside that range may be further off.", "The remaining notes are on the crystal's structure and ground state.", "r²SCAN puts grey tin, the reference for Sn, about 0.1 eV per atom too far below white tin, the metal (against the real difference in Mehl et al., arXiv:2010.07168). So a metal's formation energy can be about 0.1 eV too high for each Sn atom, as our fit to measured intermetallics also finds, with a wide scatter. That changes its energy above the hull only where elemental Sn is a competing phase."], "values": {"sites": {"Au": {"isomer_shift_mm_per_s": null, "quadrupole_splitting_mm_per_s": -0.25, "Vzz_1e21_V_per_m2": -2.21, "asymmetry": 0.64, "Vzz_axis": "at 67° to its shortest bond (to Sn)"}}}, "structure": {"cell": {"a": 12.28, "c": 11.513}, "sites": [["Au", "18f", 0.0511, 0.2561, 0.6525], ["Sn", "18f", 0.0426, 0.2246, 0.4033], ["Sn", "18f", 0.0473, 0.2263, 0.8934], ["Ge", "3a", 0, 0, 0]], "relaxed_in": "r²SCAN", "starting_structure": "a calculated one from the Alexandria database"}, "ground_state": {"method": "r²SCAN", "program": "dft", "energy_above_hull_meV_per_atom": 72, "magnetic_order": "none"}, "notes_on_the_results": {"notes": ["The parameters are for atoms at rest. Velocities are for the γ ray of 77.3 keV. The splitting has the sign of eQVzz, for the ground level's tabulated quadrupole moment Q of +547 mb (Stone, IAEA, INDC(NDS)-0833, 2021).", "At Au the isomer shift comes out as +3.24 mm/s.", "At Au, a coarser mesh of k-points changes the quadrupole splitting by 0.03 mm/s.", "By Löwdin's projections in the DFT code, Au's d orbitals hold 9.58 electrons, and dxy + dx²−y² − (dxz + dyz)/2 − dz² is +0.01, with z along the axis of Vzz. These counts move charge from anions to cations, so they compare only between sites with like neighbours, and to about 0.03 electron. A positive imbalance makes Vzz more positive, but uneven p orbitals, which aren't counted, often outweigh it.", "The isomer shift is against a source in Pt, from the density at the nucleus by a straight line that is fitted to the measured shifts of 12 sites. It misses those by nearly a fifth of their range, so the shift isn't given as a value."]}, "run_times": {"this_property": ["r²SCAN single point with electric field gradients (19 atoms, 432 k-points): 70 s on 16 vCPUs (Intel Xeon).", "r²SCAN single point with electric field gradients on a coarser k-mesh as a check (19 atoms, 176 k-points): 99 s on 4 vCPUs (Intel Xeon).", "r²SCAN single point (19 atoms, 176 k-points): 42 s on 16 vCPUs (Intel Xeon).", "Together these used 36 vCPU-minutes."]}}